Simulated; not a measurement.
{"formula": "Ag6SiO4(SeO4)", "space_group": "I4_1/amd", "property": "point defect", "of": {"defect": "Cr on Ag's site", "site": ["Ag", "16f", 0.2022, 0, 0]}, "method": {"name": "HSE06 supercell at one k-point, with the atoms held where r²SCAN left them after a search in PBEsol, and corrected for its size", "program": "VASP 6.6.1, with our DFT code for the band gap and the permittivities, and pydefect 0.10.1 for the correction", "known_error": "Twelve levels of V to Ni in five semiconductors, none an oxide or halide, lay 0.2 eV too near the valence band on average and up to 0.75; those tests had no host whose gap r²SCAN closes."}, "notes": ["Charges from +3 to +1 were calculated, in a supercell of 64 atoms whose images lie 9.9 Å apart. There, at one mean-value k-point, away from Γ, VASP relaxed 20 defect structures with PBEsol, and then, with r²SCAN, the best at each charge that the defect held. A relaxation stops, often at its first step in the second functional, once it is predicted to gain under 4 meV more in the first or 8 meV in the second, and that gain is counted. One that runs out of steps may have up to 50 meV left. The size correction (after Kumagai and Oba) uses a static permittivity of 8.2 to 9.0 by axis, from our DFT code's perturbation theory with r²SCAN. That functional gives this crystal next to no gap, so the permittivity is a rough one, from a coarse k-mesh that avoids the points of high symmetry. Of two sites it is on the one that is lowest at a charge of +3, by 1.13 eV in PBEsol. Its other charges were started only there, and on another site its levels may differ.", "Only the nearest neighbours are listed, so longer bonds may be left out.", "The remaining notes are on the crystal's structure and ground state.", "r²SCAN puts Cu's and Ag's filled d levels too high, so such a compound's gap is typically 0.8 to 1.5 eV too narrow, and can close."], "caution": "Some of these results are doubtful; see the notes after them.", "values": {"host_band_gap_eV": 0.81, "stable_charges": [1, 0], "further_charges_may_be_stable": true, "transition_levels": [{"charges": "+1/0", "above_valence_band_eV": null, "below_conduction_band_eV": null}]}, "structure": {"origin_choice": 2, "cell": {"a": 7.024, "c": 18.122}, "sites": [["Ag", "8e", 0, 0.25, 0.111], ["Ag", "16f", 0.2022, 0, 0], ["Si", "4a", 0, 0.75, 0.125], ["Se", "4b", 0, 0.25, 0.375], ["O", "16h", 0, 0.057, 0.4268], ["O", "16h", 0, 0.0577, 0.8231]], "relaxed_in": "r²SCAN", "starting_structure": "a guess, made by putting other elements into another crystal's structure, and relaxing or resizing it with learned potentials"}, "ground_state": {"method": "r²SCAN", "program": "our DFT code", "energy_above_hull_meV_per_atom": 0, "magnetic_order": "none"}, "notes_on_the_results": {"notes": ["VASP then ran HSE06 on two of the defect's structures and on the perfect cell, with the atoms held. Those are the states that were stable in r²SCAN or might become so, with any other spin that lay lowest in PBEsol but that neither of the two could hold, and the hybrid hasn't tested any other charge. The valence-band top is the perfect cell's highest level, moved by r²SCAN's step from its k-point to the true top, and the gap of 0.8 eV is HSE06's by our DFT code.", "As the Fermi level rises through the gap, the defect's charge goes from +1 to 0. (+1/0) isn't settled: at a charge of 0, a further electron may well be held like the one before it, but this method can't show by how much. It isn't known whether the defect can turn negative.", "Counting from the valence-band top, the study from r²SCAN's energies, in the same gap, has (+1/0) not settled.", "At a charge of +1, with four unpaired electrons and 95% of the atoms' spin on one Cr, it has 4 O at 2.00 to 2.13 Å, where Ag had 4 O at 2.20 to 2.51 Å.", "In HSE06 some of the charge is in a band at a charge of +3, so that state is left out.", "At a charge of +2 at least one starting structure didn't settle, or rearranged the whole cell, and is left out. Where Cr has a partly filled d or f shell, its levels are less sure, since its structures and spins come from semilocal functionals, and a hybrid too can misplace such a shell.", "In r²SCAN the crystal's bands meet or nearly do, so its step to the valence-band top is rough."]}, "run_times": {"this_property": ["Our DFT code, r²SCAN single point (32 atoms, 32 k-points): 19 s on 4 vCPUs (AMD EPYC).", "Our DFT code, HSE06 single point, 2 runs (32 atoms, 32 k-points): 2.8 to 3.0 min each on 16 vCPUs (AMD EPYC).", "Our DFT code, HSE06 single point with band energies (32 atoms, 32 k-points, bands at 3 k-points): 2.7 min on 32 vCPUs (AMD EPYC).", "Our DFT code, r²SCAN single point with band energies (32 atoms, 75 k-points, bands at 4 k-points): 11 s on 16 vCPUs (AMD EPYC).", "Our DFT code, r²SCAN DFPT permittivity and Born charges with their ground state (32 atoms, 3×3×3 k-mesh): 12 min on 16 vCPUs (AMD EPYC).", "Our DFT code, r²SCAN DFPT Γ-point phonons with their ground state (32 atoms, 3×3×3 k-mesh): 43 min on 16 vCPUs (AMD EPYC).", "pydefect, finite-size charge corrections, 27 runs: 2 to 3 s each on 4 vCPUs (AMD EPYC), summing to 63 s.", "Its runs, timed or not, include those on the perfect crystal, and the semilocal search for the defect's structures."]}}